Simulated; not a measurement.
{"formula": "AlGe", "space_group": "P-1", "property": "plasma frequency and Fermi velocity", "method": {"name": "r²SCAN", "program": "The DFT code and BoltzTraP2 26.3.1", "known_error": "In our tests on 28 metals, its plasma frequencies missed the measured ones by 13% in the median and were mostly too high, most of all in the magnets Fe and FeSn, at 1.7 and 2.6 times the measured."}, "caution": "Some of these results are doubtful; see the notes after them.", "values": {"plasma_frequency_eV": null, "rms_fermi_velocity_1e5_m_per_s": null, "resistivity_times_mean_free_path_1e-16_ohm_m2": null}, "structure": {"cell": {"a": 4.242, "b": 4.25, "c": 5.83, "alpha": 69.37, "beta": 72.01, "gamma": 60.81}, "sites": [["Al", "2i", 0.2377, 0.1179, 0.3067], ["Ge", "2i", 0.0796, 0.1924, 0.7865]], "relaxed_in": "r²SCAN", "starting_structure": "a calculated one from the Alexandria database"}, "ground_state": {"method": "r²SCAN", "program": "dft", "energy_above_hull_meV_per_atom": 51, "magnetic_order": "none"}, "notes_on_the_results": {"notes": ["BoltzTraP2 interpolated the bands from 10572 irreducible k-points. The sums over the Fermi surface are at 300 K, without spin–orbit coupling. The plasma frequency is Drude's, unscreened. All electrons are taken to have one mean free path λ, which isn't calculated. Correlations that make electrons heavier are left out. The figures below failed a check, so they are only a guide, and aren't given as values.", "The plasma frequency is 1.14 eV at 10° from [01−1], 0.53 at 12° from [1−10] and 0.36 at 14° from [111], with a root mean square of 0.75. The root-mean-square velocity is 4.70 × 10⁵ m/s. On their own k-mesh, these sums have 0.021 states per eV and atom at the Fermi level.", "The resistivity times λ is 212 × 10⁻¹⁶ Ω m² at 11° from [01−1], 694 at 12° from [1−10] and 1500 at 15° from [111], with a harmonic mean of 439. A product of over 999 isn't given as a value, since it is only rough, and the k-mesh's noise can make it far too low.", "With under 0.02 states per eV and atom at the Fermi level the sums are unsure, since the k-meshes may miss or misjudge such small pockets of carriers.", "These figures aren't quite converged: between the two densest k-meshes that were used, the lowest, the middle and the highest plasma frequency differ by 0.00, 0.01 and 0.06 eV, and their root mean square by 4%.", "The remaining notes are on the crystal's structure and ground state.", "The ground state's bands, in r²SCAN, touch or overlap only slightly, and that functional can close a real gap."]}, "run_times": {"this_property": ["r²SCAN single point with band energies, 9 runs (4 atoms, 567 k-points): from 5 s (bands at 320 k-points) to 22 s (bands at 3,524 k-points) on 16 vCPUs (AMD EPYC), summing to 1.8 min.", "BoltzTraP2, band interpolation and Boltzmann transport, 2 runs (4 atoms, 2 bands): 4 s (463 irreducible k-points) and 7 s (1,284 irreducible k-points) on 4 vCPUs (Intel Xeon).", "BoltzTraP2, band interpolation and Boltzmann transport, 2 runs (4 atoms, 2 bands): 47 s (3,543 irreducible k-points) and 6.7 min (10,572 irreducible k-points) on 32 vCPUs (AMD EPYC).", "Together these used 4.5 vCPU-hours."]}}